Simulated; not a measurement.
{"formula": "MgAl7", "space_group": "Fm-3m", "property": "orbital make-up of the electronic states", "method": {"name": "r²SCAN, with Löwdin's projections of the states", "program": "our DFT code", "known_error": "In our tests on 61 crystals, our DFT code and VASP agreed within 0.05 eV on a centre and 1 point on a share nine times in ten, but another choice of orbitals often changes a share by 10 to 60% of itself, and typically moves a centre by 0.1 eV, or by 0.3 for an early metal's d and 0.7 for a metal's p."}, "notes": ["Our DFT code projects the states on free atoms' orbitals, made orthogonal by Löwdin's method, and our own script averages over energy, so counts and shares are approximate.", "A shell's centre is the mean energy of the middle 80% of its filled states, over all its element's atoms, and its marks are the means around their 10% and 90% points. Its count includes its share of the bonds, so a formally empty shell has one too.", "Energies are from the Fermi level, and states are counted down to −17 eV. A shell may have gaps between its marks, so its centre is a mean and needn't be a level. Weight in a distant band can pull a mark far out, and the centre too.", "Densities of states are of both spins, and are converged to about 5%, except beside narrow peaks and in dips. Those at the Fermi level are averaged over about 0.1 eV, so beside a steep edge they take in its tail.", "The rest of the states lies in shells that aren't named, such as most elements' outer s, or in no orbital, as between the atoms. Most metals' empty p shells aren't projected on, so their neighbours' counts and shares take in part of that weight."], "values": {"filled_shells": {"Al 3p": {"electrons_per_atom": 2.2, "centre_eV": -4.22, "lower_mark_eV": -8.6, "upper_mark_eV": -0.8}}, "states_at_the_fermi_level_per_eV_per_atom": 0.3, "mean_states_per_eV_per_atom_in_ranges_from_the_fermi_level": {"−1.5 to 0 eV": 0.35, "−0.3 to 0 eV": 0.29, "0 to 0.3 eV": 0.36, "0 to 1.5 eV": 0.39}, "shares_at_the_fermi_level_percent": {"Al 3p": 64, "the rest": 36}, "states_at_the_fermi_level_per_eV_per_atom_of_its_element": {"Al 3p": 0.22}}, "structure": {"cell": {"a": 8.095}, "sites": [["Mg", "4a", 0, 0, 0], ["Al", "4b", 0.5, 0.5, 0.5], ["Al", "24d", 0, 0.25, 0.25]], "relaxed_in": "r²SCAN", "starting_structure": "a calculated one from the Alexandria database"}, "ground_state": {"method": "r²SCAN", "program": "our DFT code", "energy_above_hull_meV_per_atom": 20, "magnetic_order": "none"}, "notes_on_the_results": {"notes": ["Within 1.5 eV of the Fermi level the density of states, per eV and atom and averaged over about 0.1 eV, is highest (0.43) at +1.40 eV. Within 1.5 eV of the Fermi level it is lowest (0.28) at −0.20 eV."]}, "run_times": {"this_property": ["Our DFT code, r²SCAN single point with density of states (8 atoms, 8×8×8 k-mesh, 14×14×14 k-mesh for the density of states): 10 s on 4 vCPUs (AMD EPYC)."]}}